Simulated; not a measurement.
{"formula": "Y2MnAgC", "space_group": "P4/mmm", "property": "magnetic ordering temperature, exchange couplings and magnons", "method": {"name": "r²SCAN linear response, with a classical Monte Carlo", "program": "The DFT code and UppASD 6.0.2"}, "notes": ["The spins are turned slightly, with all the electrons free to relax, and the energy is mapped on E = −Σ J e·e over pairs of unit vectors, so a positive J favours parallel spins.", "The Curie–Weiss temperature is much rougher than an ordering temperature, and can have the wrong sign where couplings compete.", "A coupling's neighbours are the number of such pairs that an atom of its first site has, on average.", "The remaining notes are on the crystal's structure and ground state.", "r²SCAN can give a metal moments that are too large, or that the real one lacks, and can choose the wrong order."], "caution": "Some of these results are doubtful; see the notes after them.", "values": {"neel_temperature_K": 888, "mean_field_temperature_K": 1310, "curie_weiss_temperature_K": 375, "model_keeps_the_order": true, "magnon_bandwidth_meV": 378, "fastest_magnon_speed_km_per_s": 72, "mean_spins_with_what_they_induce_μB": {"Mn": 2.45}, "chief_couplings": [{"pair": "Mn–Mn", "distance_Å": 3.93, "neighbours": 2, "spins": "opposed", "J_meV": -104.6}, {"pair": "Mn–Mn", "distance_Å": 4.97, "neighbours": 4, "spins": "parallel", "J_meV": 15.7}, {"pair": "Mn–Mn", "distance_Å": 7.03, "neighbours": 4, "spins": "parallel", "J_meV": 32.0}, {"pair": "Mn–Mn", "distance_Å": 7.85, "neighbours": 2, "spins": "parallel", "J_meV": 6.5}, {"pair": "Mn–Mn", "distance_Å": 8.05, "neighbours": 8, "spins": "opposed", "J_meV": 10.1}]}, "structure": {"cell": {"a": 4.971, "c": 3.927}, "sites": [["Y", "2e", 0, 0.5, 0.5], ["Mn", "1a", 0, 0, 0], ["Ag", "1c", 0.5, 0.5, 0], ["C", "1b", 0, 0, 0.5]], "relaxed_in": "r²SCAN", "starting_structure": "a calculated one from the Alexandria database"}, "ground_state": {"method": "r²SCAN", "program": "dft", "energy_above_hull_meV_per_atom": 0, "magnetic_order": "antiferromagnetic"}, "notes_on_the_results": {"notes": ["In this calculation it is a metal. The moment on Ag (0.10 μB) counts as induced, and not as a spin. Induced moments are by Hirshfeld's partitioning.", "All of one atom's couplings add up to: Mn +339 meV. In such a sum each counts as positive where it favours this order. The model fades them out between 12 and 24 Å, and each sum is of the faded ones, though the chief couplings are given whole. In the model, parallel spins lie 121 meV per spin above this order, with the structure held.", "In the model this order is stable against every small turn, so no spiral, canting or other order lies lower.", "The magnons are from linear spin-wave theory without anisotropy. The higher magnons would be broadened by the electrons' spin flips.", "The response is on a k-mesh of 500 points, with a smearing of 0.1 eV.", "A metal's distant couplings converge slowly. In our test on 142 metals of up to 16 atoms, by the force theorem, a k-mesh 1.5 times as fine, with the couplings faded out by 36 Å, changed the mean-field temperature by a median 1%. It changed those stiffnesses and magnon speeds that we would give as values by a median 3%, and one in ten by over 14%, and it reversed the order's stability against small turns in 9 of the metals."]}, "run_times": {"this_property": ["r²SCAN single point (10 atoms, 72 k-points, spin-polarised, light settings): 10 s on 4 vCPUs (AMD EPYC).", "r²SCAN single point with exchange couplings (10 atoms, 500 k-points, spin-polarised): 13 min on 8 vCPUs (Intel Xeon).", "UppASD, classical Heisenberg Monte Carlo temperature scan with the model's ground state and spin waves (2 spins and 592 couplings per cell, supercells of some thousands of spins): 5.1 min on 2 vCPUs (AMD EPYC).", "Together these used 1.9 vCPU-hours."]}}